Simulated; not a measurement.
{"formula": "Ba3ZnO", "space_group": "Pm-3m", "property": "a calculation that gave no result", "of": {"calculation": "a metal's optical spectrum", "settings": {"wavelength": 633, "thickness": 10, "windows": true}}, "method": {"name": "a metal's optical spectrum, for the crystal as relaxed in r²SCAN+rVV10", "program": "dft"}, "notes": ["The remaining notes are on the crystal's structure and ground state.", "r²SCAN+rVV10 can give a metal moments that are too large, or that the real one lacks, and can choose the wrong order."], "caution": "The crystal's structure or ground state is in some doubt; see the notes after the results.", "structure": {"cell": {"a": 5.427}, "sites": [["Ba", "3c", 0, 0.5, 0.5], ["Zn", "1a", 0, 0, 0], ["O", "1b", 0.5, 0.5, 0.5]], "relaxed_in": "r²SCAN+rVV10", "starting_structure": "a calculated one from the Alexandria database"}, "ground_state": {"method": "r²SCAN+rVV10", "program": "dft", "energy_above_hull_meV_per_atom": 52, "magnetic_order": "antiferromagnetic"}, "notes_on_the_results": {"notes": ["The electrons settled in another state when the spectrum was calculated.", "The remaining notes are on the crystal's structure and ground state.", "In its magnetic order, a distortion strains the crystal by up to 1.1%, which is averaged out in the structure that is given."]}, "run_times": {"this_calculation": ["r²SCAN+rVV10 single point with independent-particle optics (10 atoms, 294 k-points, 116 empty bands, spin-polarised): 36 min on 16 vCPUs (AMD EPYC)."]}}